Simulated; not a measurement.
{"formula": "ZnS", "space_group": "P6_3mc", "property": "point defect", "of": {"defect": "F on S's site", "site": ["S", "2b", "1/3", "2/3", 0.4375]}, "method": {"name": "HSE06 supercell at one k-point, with the atoms relaxed from where r²SCAN left them after a search in PBEsol, and corrected for its size, with r²SCAN's changes of energy in a larger supercell of 112 atoms", "program": "VASP 6.6.1, with our DFT code for the band gap and the permittivities, and pydefect 0.10.1 for the correction", "known_error": "Twenty donors' levels were 0.13 eV from measured ones on average, but the eight deeper than 0.1 eV were 0.3 off and the worst 1.2; those tests had no larger supercell and no relaxation in the hybrid."}, "notes": ["Only the nearest neighbours are listed, so longer bonds may be left out. An element's sites are numbered in the order in which the structure lists them.", "The remaining notes are on the crystal's structure and ground state.", "The gap in r²SCAN is typically 20 to 30% too narrow, by our tests."], "caution": "Some of these results are doubtful; see the notes after them.", "structure": {"cell": {"a": 3.809, "c": 12.466}, "sites": [["Zn", "2a", 0, 0, 0], ["Zn", "2b", "1/3", "2/3", 0.2499], ["S", "2a", 0, 0, 0.1871], ["S", "2b", "1/3", "2/3", 0.4375]], "relaxed_in": "r²SCAN", "starting_structure": "a measured one from the Crystallography Open Database"}, "values": {"host_band_gap_eV": 3.4, "stable_charges": null, "transition_levels": [{"charges": "+1/-1", "above_valence_band_eV": null, "below_conduction_band_eV": null}]}, "ground_state": {"method": "r²SCAN", "program": "our DFT code", "energy_above_hull_meV_per_atom": 0, "magnetic_order": "none"}, "notes_on_the_results": {"notes": ["Charges from +1 to −1 were calculated, in a supercell of 56 atoms whose images lie 10.1 Å apart. There, at one mean-value k-point, away from Γ, VASP relaxed 22 defect structures with PBEsol, and then, with r²SCAN, the best at each charge that the defect held. A relaxation stops, often at its first step in the second functional, once it is predicted to gain under 4 meV more in the first or 8 meV in the second, and that gain is counted. One that runs out of steps may have up to 50 meV left. The size correction (after Kumagai and Oba) uses a static permittivity of 8.4 to 8.6 by axis. Each of two sites of S had its own search through the charges. The numbers here are for the site S2, on which the defect costs least in r²SCAN, to within 0.05 eV, at a charge of −1.", "VASP then relaxed the perfect cell and four of the defect's structures in HSE06, on the same lattice. The perfect cell's atoms moved by up to 0.01 Å, which gained 0.00 eV, and the defect's structures were given the same moves beforehand. The valence-band top is the perfect cell's highest level, moved by r²SCAN's step from its k-point to the true top, and the gap of 3.4 eV is HSE06's by our DFT code.", "With r²SCAN, VASP also relaxed the states that are stable or nearly so in a larger supercell, of 112 atoms whose images lie 13.2 Å apart, and corrected them likewise. That changed their energies by −0.01 eV at +1, +0.04 eV at 0 and +0.03 eV at −1. HSE06 wasn't run in that cell, and its energies at those charges are given the same changes.", "As the Fermi level rises through the gap, the defect's charge seems to go from +1 to −1. (+1/−1) isn't settled: at a charge of 0, the study in r²SCAN, with self-interaction taken out, traps its electron, and the hybrid binds it less than that study does, and by under 0.6 eV if at all, starting from a structure from that study. Whatever that state's energy, the charges +1 and −1 cross 2.67 eV above the valence-band top and 0.74 eV below the conduction-band bottom, so the donor level is at least that deep. The charge of −1 may not be stable at all, since the state at a charge of 0 may lie lower.", "Counting from the valence-band top, the study from r²SCAN's energies, in the same gap, has (+1/−1) at 2.56 eV.", "At a charge of +1, it has 3 Zn at 2.18 to 2.23 Å, where S had 4 Zn at 2.33 Å (of which 1 Zn is now 3.24 Å away), and lies 0.4 Å off the site. At a charge of −1, it has 3 Zn at 2.00 to 2.44 Å, where S had 4 Zn at 2.33 Å (of which 1 Zn is now 3.02 Å away), and lies 1.1 Å off the site, and one Zn atom has moved 0.8 Å towards the defect's site.", "The defect's own relaxation in HSE06 gained 0.01 eV at +1 and 0.02 eV at −1.", "The levels on the other site are only for information, and are from r²SCAN's energies in the first supercell, counted from HSE06's valence-band top. On S1 it costs 0.04 eV more in mid-gap, and has (+1/−1) at 2.50 eV.", "These further numbers aren't settled. A state at a charge of 0 isn't counted, since a carrier is bound less than in r²SCAN with its self-interaction taken out. If it is counted, then by HSE06's own states, at +1, 0 and −1, the metastable (+1/0) lies 0.42 eV below the conduction-band bottom.", "HSE06 often makes so wide a gap too narrow, by a few tenths of an eV or, in the widest, by over 2 eV, so levels may lie further from one edge or both than is given, and one just inside the true gap may be missed.", "Another form of this crystal is 1 meV per atom lower, so this one may be unstable to a distortion that this supercell can't hold."]}, "run_times": {"this_property": ["Our DFT code, r²SCAN single point (8 atoms, 72 k-points): 7 s on 4 vCPUs (AMD EPYC).", "Our DFT code, HSE06 single point (8 atoms, 72 k-points): 16 s on 16 vCPUs (AMD EPYC).", "Our DFT code, r²SCAN single point with band energies (8 atoms, 192 k-points, bands at 4 k-points): 6 s on 4 vCPUs (AMD EPYC).", "Our DFT code, r²SCAN DFPT Γ-point phonons, permittivity and Born charges with their ground state (8 atoms, 147 k-points, further k-points of its own for the field's response): 23 s on 16 vCPUs (AMD EPYC).", "pydefect, finite-size charge corrections, 38 runs: 2 to 3 s each on 4 vCPUs, summing to 95 s.", "Its runs, timed or not, include those on the perfect crystal, and the semilocal search for the defect's structures."]}}